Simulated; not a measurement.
{"formula": "Y2NiZnSi2", "space_group": "Pmm2", "property": "relaxed structure and formation energy", "method": {"name": "r²SCAN", "program": "dft", "known_error": "On alloys and other crystals with few anions or none in our tests, it missed measured formation enthalpies by 0.05 eV per atom and volumes by 1.5% on average. Its competing phases and elements may have used one too. Put on one zero, their energies agreed within 0.13 meV per atom in nine of ten, but about one magnetic run in fifty ended in another state."}, "notes": ["A learned potential took the relaxation's first steps, and DFT finished it. No distortion of lower symmetry was looked for, except any that an order of spins or orbitals brings, so the crystal may be unstable against one.", "The hull is built from a list of measured and predicted phases of these elements, in the same method. Most of those were relaxed by a learned potential and then loosely by DFT, which in a few left the potential's cell as it was.", "In our tests the cohesive energies of 22 transition metals missed by 0.4 eV per atom on average, and a compound carries its elements' errors in proportion.", "The states at the Fermi level are averaged over about 0.1 eV.", "A label such as Y1 counts that element's sites, in the structure's order.", "Our list of phases has no other structure of this formula, so none was compared."], "values": {"formation_energy_eV_per_atom": -0.781, "energy_above_hull_meV_per_atom": 7, "cohesive_energy_eV_per_atom": 4.73, "band_gap_eV": 0.0, "states_at_fermi_level_per_eV_per_atom": 0.52, "unenhanced_sommerfeld_coefficient_mJ_per_K2_per_mol_of_atoms": 1.22, "density_g_per_cm3": 5.23, "volume_Å3_per_atom": 18.95, "magnetic_order": "none", "dimensions_of_bonding": 3, "is_polar": true, "nearest_neighbours_Å": {"Ni–Si": 2.25, "Zn–Si": 2.37, "Y–Si": 3.0, "Y–Ni": 3.02}, "neighbours": {"Y1": "2 Ni at 3.02 Å, 6 Si (4 at 3.08 and 2 at 3.22 Å) and 4 Zn at 3.10 Å", "Y2": "6 Si (2 at 3.00 and 4 at 3.07 Å), 4 Ni at 3.07 Å and 2 Zn at 3.14 Å", "Ni": "3 Si (1 at 2.25 and 2 at 2.27 Å) and 6 Y (2 at 3.02 and 4 at 3.07 Å)", "Zn": "3 Si (2 at 2.37 and 1 at 2.38 Å) and 6 Y (4 at 3.10 and 2 at 3.14 Å)", "Si1": "1 Ni at 2.25 Å, 2 Zn at 2.37 Å and 6 Y (4 at 3.07 and 2 at 3.22 Å)", "Si2": "2 Ni at 2.27 Å, 1 Zn at 2.38 Å and 6 Y (2 at 3.00 and 4 at 3.08 Å)"}, "shortest_distances_of_other_pairs_Å": {"Si–Si": 3.88, "Y–Y": 3.92, "Ni–Zn": 3.99, "Ni–Ni": 4.0, "Zn–Zn": 4.0}, "lowest_mixture_of_other_formulas": [{"formula": "Y3NiSi3", "space_group": "C2/m", "share_of_atoms": 0.389, "formation_energy_eV_per_atom": -0.897, "structure_is_from": "our own calculations"}, {"formula": "YNi2Si2", "space_group": "I4/mmm", "share_of_atoms": 0.278, "formation_energy_eV_per_atom": -0.873, "structure_is_from": "the Materials Project"}, {"formula": "YZn2", "space_group": "Imma", "share_of_atoms": 0.167, "formation_energy_eV_per_atom": -0.453, "structure_is_by_analogy": true}, {"formula": "YZnSi", "space_group": "P6_3/mmc", "share_of_atoms": 0.167, "formation_energy_eV_per_atom": -0.727, "structure_is_by_analogy": true}], "energy_above_that_mixture_meV_per_atom": 7}, "structure": {"cell": {"a": 4.075, "b": 4, "c": 6.975}, "sites": [["Y", "1a", 0, 0, 0], ["Y", "1b", 0, 0.5, 0.4826], ["Ni", "1c", 0.5, 0, 0.3197], ["Zn", "1d", 0.5, 0.5, 0.825], ["Si", "1c", 0.5, 0, 0.6429], ["Si", "1d", 0.5, 0.5, 0.1663]], "relaxed_in": "r²SCAN", "before_relaxation": {"source": "a calculated one, made by putting other elements into a structure from the Materials Project or the Crystallography Open Database and relaxing it with the learned potential PET-OMat", "space_group": "Pmm2", "cell": {"a": 3.972, "b": 4.066, "c": 7.039}, "sites": [["Y", "1a", 0, 0, 0], ["Y", "1b", 0, 0.5, 0.4766], ["Ni", "1c", 0.5, 0, 0.3166], ["Zn", "1d", 0.5, 0.5, 0.8214], ["Si", "1c", 0.5, 0, 0.6414], ["Si", "1d", 0.5, 0.5, 0.1632]]}}, "notes_on_the_results": {"notes": ["The formation energy is relative to hcp Y (ferromagnetic in r²SCAN, unlike the real metal; the moments lower it by about 40 meV per atom), ferromagnetic fcc Ni, hcp Zn and diamond Si.", "No lower state came from starting with parallel or opposed spins."]}, "run_times": {"relaxation_and_ground_state": ["r²SCAN single point, 13 runs: from 11 s (6 atoms, 288 k-points, light settings) to 49 s (12 atoms, 140 k-points, spin-polarised, light settings) on 4 vCPUs, summing to 5.8 min.", "r²SCAN relaxation (6 atoms, 336 k-points, 5 steps): 27 s on 4 vCPUs (AMD EPYC).", "r²SCAN relaxation (6 atoms, 720 k-points, 4 steps): 16 s on 16 vCPUs (AMD EPYC).", "r²SCAN single point with band energies (6 atoms, 392 k-points, bands at 312 k-points): 15 s on 16 vCPUs (AMD EPYC).", "Together these used 33 vCPU-minutes."]}}